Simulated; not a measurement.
{"formula": "CsCaYBr6", "space_group": "P-31c", "property": "band gap under pressure", "method": {"name": "r²SCAN+rVV10, from cells of slightly less and more volume with the shape and atoms relaxed, at 0 K", "program": "dft", "known_error": "In our tests of r²SCAN on nine mostly stiff crystals without moments, the gap's dE/d ln V was on average 1.0 eV from the measured one and its dE/dP 7 meV per GPa, though a soft crystal's error per GPa can be many times that."}, "notes": ["The remaining notes are on the crystal's structure and ground state.", "The gap of a halide in r²SCAN+rVV10 is typically 25 to 35% too narrow, by our tests."], "caution": "Some of these results are doubtful; see the notes after them.", "values": {"gap_slope_with_pressure_meV_per_GPa": 40.0, "gap_slope_with_log_volume_eV": -0.29, "least_direct_gap_slope_with_log_volume_eV": null, "hydrostatic_bulk_modulus_GPa": 7.3}, "structure": {"cell": {"a": 7.403, "c": 15.295}, "sites": [["Cs", "2b", 0, 0, 0], ["Ca", "2c", "1/3", "2/3", 0.25], ["Y", "2d", "2/3", "1/3", 0.25], ["Br", "12i", 0.0085, 0.3843, 0.6424]], "relaxed_in": "r²SCAN+rVV10", "starting_structure": "a calculated one from the Alexandria database"}, "ground_state": {"method": "r²SCAN+rVV10", "program": "dft", "energy_above_hull_meV_per_atom": 29, "band_gap_eV": 5.1, "magnetic_order": "none"}, "notes_on_the_results": {"notes": ["With 2% less and more volume (steps of 0.02 in ln V), and the shape and atoms relaxed, the pressure changes by +0.14 and −0.15 GPa, which is a bulk modulus of 7.3 GPa. Each 1% of volume changes a by −0.12% and c by 1.23%.", "The r²SCAN+rVV10 gap changes by +3 meV when squeezed and by −9 meV when stretched, so dE/d ln V is −0.29 eV and dE/dP is 40.0 meV per GPa. The two sides differ, so that slope is rough.", "The least direct gap changes by +8 meV when squeezed and by −24 meV when stretched. Those make no single slope. The squeezed side alone gives a dE/d ln V of −0.39 eV and the stretched side −1.20, and neither counts as a result.", "Its elastic constants give a hydrostatic bulk modulus of 6.8 GPa instead, so the modulus and any slopes are rough.", "A slope of under 1 eV in the volume is within the method's error, so even its sign is unsure."]}, "run_times": {"this_property": ["r²SCAN+rVV10 relaxation in a fixed cell, 5 runs (18 atoms, 75 k-points): from 6 s (2 steps) to 17 s (4 steps) on 16 vCPUs, summing to 49 s.", "r²SCAN+rVV10 single point with band energies, 3 runs (18 atoms, 18 k-points, bands at 11 k-points): 4 to 9 s each on 16 vCPUs, summing to 22 s.", "Together these used 19 vCPU-minutes."]}}